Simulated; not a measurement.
{"material": "amorphous SiO₂/largely crystalline HfO₂ with an oxide layer of 75% Tc and 25% Be", "family": "dipole layers between amorphous silica and largely crystalline hafnia", "design": {"dopant": "Be", "codopant": "Tc", "share": 75}, "added_cations_1e14_per_cm2": {"Be": 1.81, "Tc": 5.44}, "method": "Learned potentials made this structure. NEP89 quenched the two films, and PET-MAD relaxed them, and then, with every mass set to 25 u, melted the middle of the stack at 5000 K, held it at 3200 K for 4.5 ps, cooled it to 1400 K in 9 ps and then to 100 K, and relaxed it. r²SCAN at 500 eV (PAW, Γ point, dipole correction) then relaxed it for up to 12 steps, towards 0.12 eV/Å. Atoms tagged 0 stayed where the potentials put them, and those tagged 2 moved as one body. The undoped stacks' and crystalline oxides' values were calculated beforehand in the DFT code, with the same PAW files. A threshold shift is the vacuum step of a blank, which is the same stack with a layer of HfO₂, less this stack's. In trials with Tc alone, no chain of bonds joined the silica to the hafnia in 8 of 11 cells. The shift of such a cell is that of two separate faces with the oxide between them, and not of a bonded gate stack.", "check_against_measurements": "This method missed its check: for six elements, differences between mean shifts were 0.32 V off, where 0.25 was allowed and predicting no change gives 0.44. That supports a large change's direction, and not its size. The other quantities are unchecked. No measured shift was compared for Be. No measured shift was compared for Tc.", "limits": "There is no silicon channel, gate metal or fixed charge, and the layer was put at the interface by hand. The potentials have no explicit long-range electrostatics. PET-MAD's energies favour large dipoles more than r²SCAN's do, so it probably exaggerates differences between layers. The slab's free faces can set its gap. The melt's height is fixed by an assumed volume for each oxide, which the added thickness mostly repeats.", "note": "This is one small glass. Its step scatters from glass to glass by 0.6 to 1.2 V, depending on the layer, so only the mean of many is a prediction. A state's shares are as the DFT code divides it among the atoms, and another division would give other shares.", "zero_of_the_shifts": "The blank only adds HfO₂ to HfO₂, which should shift nothing, yet its vacuum step lies 0.26 ± 0.05 V from that of the stack with no layer, for an unknown cause. So the zero of these shifts is unsure by about that much, and those from the blank were mostly more negative than the measured ones.", "r2SCAN": {"vacuum_step_hafnia_less_silica_eV": -0.165, "slab_gap_eV": 2.123, "highest_filled_state_shares": {"Si": 0.0, "O": 0.95, "Hf": 0.04, "Tc": 0.0, "Be": 0.0}, "lowest_empty_state_shares": {"Si": 0.0, "O": 0.48, "Hf": 0.02, "Tc": 0.5, "Be": 0.0}, "threshold_shift_V": -1.208, "largest_force_left_eV_per_angstrom": 0.246, "dopants": {"Be": {"effective_coordination_number": 3.24, "oxygen_bond_angstrom": 1.592, "share_of_its_oxygens_on_Si": 0.43, "share_of_its_oxygens_on_Hf": 0.57}, "Tc": {"effective_coordination_number": 3.84, "oxygen_bond_angstrom": 1.707, "share_of_its_oxygens_on_Si": 0.08, "share_of_its_oxygens_on_Hf": 0.33}}, "Si_O_Si_bridges": 46, "oxygens_on_one_Si": 4, "O_O_bonds": 0}, "structure_from_the_learned_potentials": {"cell_angstrom": [10.5, 10.5, 31.0], "elements": "Si Si Si O Si O Si O O O O Si Si Si Si O O Si O Si Si O O Si O Si O O Si O O Si O Si O Si Si O Si Si Si O O O O O O O O Si O O O O Si O O O O O O O O O O O O O O O O O O Hf Hf O O O O O O O O O Hf O O O O O O O O Hf O O O Hf O Hf O O Hf O Hf Hf Hf O O O Hf O O Hf Hf O O Hf O O Hf Hf O O O Hf Hf O O Hf Hf O Hf O O O O Hf Hf O O Hf O O O Tc O O Tc O O O Be O O O Be O O Tc O O O Tc Tc O Tc O O O O O O O O", "tags": "1011110001110111010111011010011010000100011100000101010010010000010101112111121121112221222121112212112211222222221122221121211112112121121212211111111111111111111111111111111", "positions_angstrom": [[3.398, 7.26, 10.898], [4.583, 10.281, 6.039], [5.671, 5.758, 11.003], [0.27, 9.506, 12.49], [9.355, 9.094, 11.806], [8.292, 3.881, 9.991], [7.96, 3.932, 8.424], [3.571, 0.845, 5.281], [2.392, 4.998, 7.543], [1.765, 1.976, 11.685], [5.865, 6.621, 9.641], [8.409, 6.379, 11.784], [2.43, 1.911, 5.798], [3.059, 1.09, 11.437], [5.375, 2.61, 10.39], [3.146, 0.632, 9.804], [4.439, 0.126, 7.642], [1.305, 3.448, 12.097], [9.932, 1.533, 7.297], [9.242, 3.8, 11.279], [8.14, 1.17, 11.065], [4.39, 6.34, 11.79], [4.771, 2.489, 8.819], [1.666, 9.165, 11.746], [5.597, 4.163, 10.711], [3.667, 1.329, 8.443], [3.06, 6.248, 9.67], [2.744, 3.464, 5.37], [8.448, 7.494, 6.596], [2.863, 6.353, 14.653], [9.867, 10.302, 20.346], [3.612, 7.319, 6.326], [2.516, 4.463, 12.387], [7.721, 10.218, 5.857], [0.664, 5.128, 5.677], [2.115, 6.365, 8.374], [6.062, 6.389, 8.064], [8.854, 2.353, 11.932], [2.249, 4.91, 5.918], [8.604, 1.15, 8.151], [9.87, 1.815, 5.693], [4.347, 2.031, 11.532], [9.62, 8.746, 10.247], [8.812, 6.418, 10.196], [9.361, 3.34, 5.356], [0.924, 1.578, 5.228], [7.606, 2.42, 7.966], [9.434, 7.773, 7.873], [8.337, 8.736, 5.555], [9.82, 7.397, 9.37], [4.711, 6.505, 7.204], [2.836, 10.24, 12.265], [7.852, 10.403, 7.47], [8.26, 10.295, 11.906], [9.651, 4.77, 6.099], [9.295, 4.494, 7.672], [0.688, 6.581, 9.125], [6.132, 10.405, 5.512], [3.072, 6.178, 5.27], [8.84, 7.736, 12.53], [4.128, 8.732, 5.74], [7.008, 7.414, 7.289], [8.808, 6.131, 5.765], [6.715, 4.896, 8.054], [2.352, 7.602, 7.335], [1.55, 9.337, 10.153], [8.712, 0.802, 5.114], [2.209, 7.647, 11.971], [2.51, 1.845, 7.425], [8.979, 0.95, 9.692], [6.852, 6.145, 11.995], [0.317, 3.88, 10.902], [8.709, 1.613, 25.813], [3.333, 7.049, 21.66], [8.416, 10.284, 21.721], [2.526, 7.873, 19.779], [7.309, 1.568, 22.092], [8.678, 3.364, 23.858], [1.262, 6.062, 17.207], [8.242, 3.258, 14.585], [1.024, 8.599, 25.886], [1.854, 10.397, 20.027], [4.26, 3.337, 20.326], [9.838, 4.918, 22.212], [4.833, 5.101, 24.343], [8.712, 8.606, 25.822], [8.676, 10.352, 23.866], [4.639, 8.729, 22.134], [5.953, 3.355, 24.046], [3.463, 1.606, 25.825], [8.681, 6.863, 23.857], [6.98, 10.455, 20.235], [0.708, 6.858, 24.057], [2.885, 3.578, 21.761], [9.846, 8.621, 22.247], [10.404, 3.429, 16.259], [3.464, 8.596, 25.813], [7.422, 6.854, 25.439], [2.084, 1.63, 21.918], [10.089, 5.11, 24.344], [4.615, 1.465, 22.251], [4.968, 6.82, 20.401], [7.417, 3.359, 25.439], [3.429, 6.835, 23.865], [8.742, 6.799, 21.776], [3.167, 10.398, 21.797], [10.089, 8.604, 24.356], [3.423, 10.358, 23.868], [3.424, 3.346, 23.859], [3.462, 5.092, 25.819], [10.089, 1.607, 24.351], [1.022, 1.607, 25.881], [1.019, 5.107, 25.877], [7.42, 10.356, 25.447], [5.836, 8.738, 20.258], [9.245, 2.643, 20.01], [0.701, 3.357, 24.06], [2.173, 10.353, 25.456], [6.273, 8.602, 25.87], [0.702, 10.354, 24.073], [3.224, 9.413, 18.586], [5.633, 4.899, 20.484], [6.268, 5.106, 25.868], [7.37, 7.722, 18.949], [8.709, 5.114, 25.81], [5.791, 1.58, 20.618], [0.582, 1.561, 20.53], [8.232, 2.683, 17.464], [6.015, 7.262, 16.414], [2.172, 6.849, 25.45], [0.635, 8.612, 20.528], [2.015, 8.663, 22.078], [4.832, 1.606, 24.348], [2.424, 8.606, 16.825], [6.27, 1.612, 25.872], [9.842, 1.652, 22.212], [7.366, 5.307, 21.554], [4.84, 8.6, 24.346], [8.356, 3.298, 21.77], [5.948, 10.356, 24.062], [9.828, 1.081, 14.924], [2.173, 3.353, 25.447], [5.954, 6.851, 24.048], [4.5, 5.083, 22.22], [2.035, 5.505, 21.719], [0.918, 7.685, 16.967], [1.11, 3.588, 20.652], [5.714, 1.683, 18.416], [4.498, 1.972, 17.213], [5.169, 1.845, 15.676], [9.053, 5.001, 12.342], [5.004, 4.705, 14.058], [2.97, 9.491, 9.729], [6.155, 5.258, 18.42], [4.027, 8.582, 10.224], [8.377, 6.127, 16.878], [0.592, 5.134, 21.142], [4.401, 10.413, 20.166], [0.515, 1.976, 18.369], [6.963, 6.624, 17.634], [10.354, 6.687, 20.557], [4.975, 8.707, 18.435], [10.495, 7.854, 15.577], [9.814, 2.749, 14.795], [9.64, 3.103, 18.289], [0.126, 8.386, 18.365], [3.334, 4.861, 14.044], [3.879, 3.517, 17.423], [6.846, 3.27, 20.342], [9.861, 4.752, 18.494], [0.449, 3.328, 13.486], [2.708, 3.667, 15.046], [7.446, 8.368, 21.569], [6.649, 1.636, 10.631], [3.258, 0.738, 17.478]]}, "structure_after_r2SCAN": {"cell_angstrom": [10.5, 10.5, 31.0], "elements": "Si Si Si O Si O Si O O O O Si Si Si Si O O Si O Si Si O O Si O Si O O Si O O Si O Si O Si Si O Si Si Si O O O O O O O O Si O O O O Si O O O O O O O O O O O O O O O O O O Hf Hf O O O O O O O O O Hf O O O O O O O O Hf O O O Hf O Hf O O Hf O Hf Hf Hf O O O Hf O O Hf Hf O O Hf O O Hf Hf O O O Hf Hf O O Hf Hf O Hf O O O O Hf Hf O O Hf O O O Tc O O Tc O O O Be O O O Be O O Tc O O O Tc Tc O Tc O O O O O O O O", "tags": "1011110001110111010111011010011010000100011100000101010010010000010101112111121121112221222121112212112211222222221122221121211112112121121212211111111111111111111111111111111", "positions_angstrom": [[3.398, 7.248, 10.904], [4.583, 10.281, 6.039], [5.678, 5.756, 10.995], [0.273, 9.508, 12.472], [9.357, 9.085, 11.807], [8.33, 3.869, 9.987], [7.96, 3.932, 8.424], [3.571, 0.845, 5.281], [2.392, 4.998, 7.543], [1.766, 1.988, 11.722], [5.849, 6.624, 9.632], [8.411, 6.372, 11.801], [2.43, 1.911, 5.798], [3.049, 1.104, 11.442], [5.382, 2.609, 10.39], [3.14, 0.64, 9.804], [4.439, 0.126, 7.642], [1.298, 3.436, 12.23], [9.932, 1.533, 7.297], [9.227, 3.783, 11.32], [8.138, 1.156, 11.069], [4.379, 6.3, 11.776], [4.771, 2.489, 8.819], [1.671, 9.168, 11.743], [5.629, 4.163, 10.69], [3.667, 1.329, 8.443], [3.054, 6.248, 9.667], [2.744, 3.464, 5.37], [8.448, 7.494, 6.596], [3.485, 6.34, 14.588], [9.886, 9.943, 21.065], [3.612, 7.319, 6.326], [2.524, 4.45, 12.474], [7.721, 10.218, 5.857], [0.664, 5.128, 5.677], [2.115, 6.365, 8.374], [6.062, 6.389, 8.064], [8.844, 2.329, 11.948], [2.249, 4.91, 5.918], [8.604, 1.15, 8.151], [9.87, 1.815, 5.693], [4.344, 2.038, 11.518], [9.628, 8.734, 10.247], [8.832, 6.402, 10.214], [9.361, 3.34, 5.356], [0.924, 1.578, 5.228], [7.606, 2.42, 7.966], [9.434, 7.773, 7.873], [8.337, 8.736, 5.555], [9.822, 7.387, 9.373], [4.711, 6.505, 7.204], [2.844, 10.242, 12.253], [7.852, 10.403, 7.47], [8.242, 10.267, 11.886], [9.651, 4.77, 6.099], [9.295, 4.494, 7.672], [0.684, 6.568, 9.108], [6.132, 10.405, 5.512], [3.072, 6.178, 5.27], [8.88, 7.72, 12.539], [4.128, 8.732, 5.74], [7.008, 7.414, 7.289], [8.808, 6.131, 5.765], [6.715, 4.896, 8.054], [2.352, 7.602, 7.335], [1.558, 9.334, 10.148], [8.712, 0.802, 5.114], [2.211, 7.648, 11.967], [2.51, 1.845, 7.425], [8.975, 0.944, 9.69], [6.842, 6.212, 11.97], [0.316, 3.901, 11.035], [8.723, 1.23, 26.511], [3.355, 6.667, 22.346], [8.418, 9.883, 22.41], [2.544, 7.511, 20.478], [7.343, 1.173, 22.772], [8.692, 2.981, 24.557], [1.001, 5.981, 17.353], [8.454, 3.048, 14.977], [1.038, 8.216, 26.584], [1.866, 10.018, 20.742], [4.277, 2.961, 21.021], [9.874, 4.53, 22.905], [4.847, 4.718, 25.041], [8.726, 8.222, 26.52], [8.69, 9.97, 24.565], [4.657, 8.35, 22.817], [5.967, 2.972, 24.744], [3.477, 1.223, 26.523], [8.696, 6.48, 24.555], [6.99, 10.062, 20.928], [0.722, 6.475, 24.755], [2.916, 3.199, 22.459], [9.858, 8.231, 22.938], [10.739, 2.624, 16.435], [3.478, 8.214, 26.511], [7.436, 6.472, 26.137], [2.101, 1.247, 22.629], [10.103, 4.726, 25.042], [4.635, 1.079, 22.941], [4.991, 6.435, 21.091], [7.431, 2.976, 26.137], [3.444, 6.452, 24.563], [8.771, 6.407, 22.478], [3.197, 10.008, 22.501], [10.103, 8.221, 25.054], [3.437, 9.975, 24.566], [3.438, 2.963, 24.557], [3.476, 4.709, 26.517], [10.103, 1.224, 25.049], [1.036, 1.224, 26.579], [1.033, 4.724, 26.575], [7.434, 9.974, 26.145], [5.84, 8.352, 20.912], [9.27, 2.358, 20.603], [0.715, 2.974, 24.758], [2.188, 9.97, 26.154], [6.287, 8.219, 26.569], [0.716, 9.971, 24.771], [3.216, 9.062, 19.279], [5.662, 4.517, 21.188], [6.282, 4.723, 26.566], [7.346, 7.37, 19.561], [8.723, 4.73, 26.508], [5.814, 1.195, 21.306], [0.624, 1.189, 21.252], [8.498, 2.12, 17.886], [5.955, 6.763, 17.077], [2.186, 6.466, 26.148], [0.648, 8.229, 21.231], [2.03, 8.271, 22.781], [4.846, 1.223, 25.047], [2.271, 8.455, 17.495], [6.284, 1.229, 26.57], [9.858, 1.315, 22.881], [7.394, 4.933, 22.257], [4.854, 8.218, 25.044], [8.382, 2.918, 22.473], [5.962, 9.973, 24.76], [9.894, 0.77, 14.62], [2.187, 2.97, 26.146], [5.968, 6.468, 24.746], [4.523, 4.696, 22.916], [2.062, 5.12, 22.421], [0.716, 7.618, 17.522], [1.142, 3.204, 21.324], [5.751, 1.403, 19.103], [4.532, 1.623, 17.88], [5.187, 1.402, 16.35], [8.973, 4.972, 12.382], [5.23, 4.391, 13.694], [2.98, 9.496, 9.744], [6.224, 4.838, 19.136], [4.027, 8.57, 10.225], [8.397, 5.757, 17.572], [0.62, 4.767, 21.848], [4.412, 10.035, 20.846], [0.607, 1.434, 18.995], [6.956, 6.214, 18.298], [10.387, 6.287, 21.247], [4.944, 8.328, 19.103], [10.222, 8.141, 16.28], [9.995, 2.407, 14.93], [9.77, 2.559, 18.887], [0.054, 8.035, 19.09], [3.622, 4.788, 13.979], [3.855, 3.156, 17.965], [6.869, 2.886, 21.075], [10.185, 4.16, 18.691], [0.505, 3.276, 13.641], [3.034, 3.719, 15.126], [7.474, 7.954, 22.2], [6.652, 1.633, 10.626], [3.304, 0.404, 18.208]]}, "run_times": ["melt and quench of 2 cells with the learned potential PET-MAD, 64 runs (175 atoms): 2,237 to 7,540 s each on 4 vCPUs (AMD EPYC, Intel Xeon).", "r²SCAN relaxation, 126 runs (175 atoms): 213 to 1,659 s each on 16 vCPUs (AMD EPYC, Intel Xeon).", "HSE06 single point, 3 runs (175 atoms): 982 to 1,616 s each on 16 vCPUs (AMD EPYC, Intel Xeon)."]}